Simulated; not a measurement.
{"formula": "YCu8Ag3", "space_group": "R3m", "property": "orbital make-up of the electronic states", "method": {"name": "r²SCAN, with Löwdin's projections of the states", "program": "our DFT code", "known_error": "In our tests on 61 crystals, our DFT code and VASP agreed within 0.05 eV on a centre and 1 point on a share nine times in ten, but another choice of orbitals often changes a share by 10 to 60% of itself, and typically moves a centre by 0.1 eV, or by 0.3 for an early metal's d and 0.7 for a metal's p."}, "notes": ["Our DFT code projects the states on free atoms' orbitals, made orthogonal by Löwdin's method, and our own script averages over energy, so counts and shares are approximate.", "A shell's centre is the mean energy of the middle 80% of its filled states, over all its element's atoms, and its marks are the means around their 10% and 90% points. Its count includes its share of the bonds, so a formally empty shell has one too.", "Energies are from the Fermi level, and states are counted down to −12 eV, or −17 for Y 4d. A shell may have gaps between its marks, so its centre is a mean and needn't be a level. Weight in a distant band can pull a mark far out, and the centre too.", "Densities of states are of both spins, and are converged to about 5%, except beside narrow peaks and in dips. Those at the Fermi level are averaged over about 0.1 eV, so beside a steep edge they take in its tail.", "The d shell of Y is wide enough to take in part of the neighbours' states, so its weight in the filled states and at the Fermi level can be too high."], "caution": "Some of these results are doubtful; see the notes after them.", "structure": {"cell": {"a": 4.94, "c": 24.263}, "sites": [["Y", "3a", 0, 0, 0], ["Cu", "3a", 0, 0, 0.1872], ["Cu", "3a", 0, 0, 0.6882], ["Cu", "9b", 0.1656, 0.8344, 0.7726], ["Cu", "9b", 0.1675, 0.8325, 0.2682], ["Ag", "3a", 0, 0, 0.3816], ["Ag", "3a", 0, 0, 0.5005], ["Ag", "3a", 0, 0, 0.873]], "relaxed_in": "r²SCAN", "starting_structure": "a calculated one from the Alexandria database"}, "values": {"filled_shells": {"Y 4d": {"electrons_per_atom": 2.4, "centre_eV": -2.99, "lower_mark_eV": -5.9, "upper_mark_eV": -0.4}, "Cu 3d": {"electrons_per_atom": 9.8, "centre_eV": -3.05, "lower_mark_eV": -4.4, "upper_mark_eV": -2.0}, "Ag 4d": {"electrons_per_atom": 9.8, "centre_eV": -4.97, "lower_mark_eV": -5.9, "upper_mark_eV": -3.1}}, "states_at_the_fermi_level_per_eV_per_atom": 0.37, "mean_states_per_eV_per_atom_in_ranges_from_the_fermi_level": {"−1.5 to 0 eV": 0.32, "−0.3 to 0 eV": 0.35, "0 to 0.3 eV": 0.35, "0 to 1.5 eV": 0.33}, "shares_at_the_fermi_level_percent": {"Y 4d": 22, "Cu 3d": 19, "Ag 4d": 3, "the rest": 56}, "states_at_the_fermi_level_per_eV_per_atom_of_its_element": {"Y 4d": 0.96, "Cu 3d": 0.11, "Ag 4d": 0.039}}, "ground_state": {"method": "r²SCAN", "program": "our DFT code", "energy_above_hull_meV_per_atom": 50, "magnetic_order": "none"}, "notes_on_the_results": {"notes": ["Within 1.5 eV of the Fermi level the density of states, per eV and atom and averaged over about 0.1 eV, is highest (0.51) at +0.65 eV. Within 1.5 eV of the Fermi level it is lowest (0.15) at the upper end of that range.", "The rest of the states lies in shells that aren't named, such as most elements' outer s, or in no orbital, as between the atoms. At the Fermi level it is so large that the named shells are a poor description. Most metals' empty p shells aren't projected on, so their neighbours' counts and shares take in part of that weight."]}, "run_times": {"this_property": ["Our DFT code, r²SCAN single point with density of states (12 atoms, 9×9×9 k-mesh, 16×16×16 k-mesh for the density of states): 3.0 min on 16 vCPUs (Intel Xeon)."]}}